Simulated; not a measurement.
{"formula": "CdIn2S4", "space_group": "Fd-3m", "property": "relaxed structure and ground state", "method": {"name": "PBE", "program": "dft", "in_general": "The crystal is relaxed with density functional theory in a plane-wave PAW code, using PBE, a GGA functional, with spin. DFT starts from a learned potential's guess (PET-MAD or PET-OMat) where that lies near the starting structure, and from the starting structure too where the guess goes far. A few collinear magnetic orders are tried wherever a moment survives, and the relaxation keeps the starting symmetry unless such an order lowers it. All this is at 0 K, for perfectly ordered crystals, without zero-point energy, spin–orbit coupling, a Hubbard U or long-range dispersion forces.", "caveats": ["It is calculated as a normal spinel, with all the Cd on the tetrahedral sites. Real samples can be partly inverted."]}, "structure": {"origin_choice": 2, "cell": {"a": 11.015}, "sites": [["Cd", "8a", 0.125, 0.125, 0.125], ["In", "16d", 0.5, 0.5, 0.5], ["S", "32e", 0.2596, 0.2596, 0.2596]], "relaxed_in": "PBE", "starting_structure": "a measured one from the Crystallography Open Database", "before_relaxation": {"space_group": "Fd-3m", "origin_choice": 2, "cell": {"a": 10.797}, "sites": [["Cd", "8a", 0.125, 0.125, 0.125], ["In", "16d", 0.5, 0.5, 0.5], ["S", "32e", 0.261, 0.261, 0.261]]}}, "values": {"volume_Å3_per_atom": 23.87, "density_g_per_cm3": 4.67, "formation_energy_eV_per_atom": -0.612, "band_gap_eV": 1.04, "least_direct_gap_eV": 1.14, "magnetic_order": "none"}, "measured": ["Measured at an unlisted temperature: a = 10.797 Å (Hahn and Klingler, Zeitschrift für anorganische und allgemeine Chemie, 1950; COD 9012323). The relaxed volume is 6.2% larger. In the measured cell, the relaxed fractional coordinates put every atom within 0.03 Å of its measured place."], "notes_on_the_results": {"notes": ["Relaxed CdIn₂S₄: space group Fd-3m, 14 atoms in the primitive cell, 23.87 Å³ per atom, 4.67 g/cm³", "Neighbours: Cd has 4 S at 2.57 Å [CdS₄ tetrahedron]. In has 6 S at 2.65 Å [InS₆ octahedron, angles 85 to 95°]. S has 1 Cd at 2.57 Å and 3 In at 2.65 Å. The shortest In–In distance is 3.89 Å.", "Formation energy: −0.612 eV per atom, from hcp Cd (space group P6_3/mmc), tetragonal In (space group I4/mmm) and orthorhombic S₈ (space group Fddd).", "Magnetism: no moments survive from a start with parallel spins.", "Band gap (PBE): 1.04 eV, indirect, from a point near k = (0.6, 0.6, 0) to Γ. The least direct gap is 1.14 eV, at Γ. Here k is in the reciprocal axes of the conventional cell."]}, "run_times": {"this_calculation": ["PBE single point, 2 runs (14 atoms): 3 s (5×5×5 k-mesh) and 4 s (3×3×3 k-mesh, spin-polarised) on 4 vCPUs (AMD EPYC).", "PBE relaxation (14 atoms, 3×3×3 k-mesh, 5 steps): 8 s on 4 vCPUs (AMD EPYC).", "PBE single point with band energies, 2 runs (14 atoms, 3×3×3 k-mesh): 3 s (bands at 9 k-points) and 5 s (bands at 21 k-points) on 4 vCPUs (AMD EPYC).", "Together these used 92 vCPU-seconds."]}}